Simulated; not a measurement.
{"formula": "Ag2MgSnTe4", "space_group": "I-42m", "property": "Bader charges", "method": {"name": "r²SCAN+rVV10, with Bader's analysis of the density", "program": "our DFT code", "known_error": "In our tests on over 100 crystals, our DFT code's and VASP's mean charges of an element differed by 0.01 e in the median, and by about 0.3 e at most, in perchlorates, where our DFT code's match a calculation with all the electrons."}, "notes": ["A Bader charge is not an oxidation state: in a salt it's usually smaller, and in an alloy it also counts how the atoms share the space.", "Our own script averages the atoms' charges, and gives any maximum of the density on a bond between two like atoms of a non-metal or metalloid to those atoms.", "The values leave out spin–orbit coupling.", "The remaining notes are on the crystal's structure and ground state.", "The ground state's two gaps alone don't show whether spin–orbit coupling has inverted the bands.", "r²SCAN+rVV10 puts Cu's and Ag's filled d levels too high, so such a compound's gap is typically 0.6 to 1.1 eV too narrow, and can close.", "With spin–orbit coupling a gap in r²SCAN+rVV10 is usually too narrow, unless the bands are inverted, so it needn't be nearer the real one than the gap without."], "caution": "The crystal's structure or ground state is in some doubt; see the notes after the results.", "structure": {"cell": {"a": 6.396, "c": 12.93}, "sites": [["Ag", "4d", 0, 0.5, 0.25], ["Mg", "2a", 0, 0, 0], ["Sn", "2b", 0, 0, 0.5], ["Te", "8i", 0.2478, 0.2478, 0.3726]], "relaxed_in": "r²SCAN+rVV10", "starting_structure": "a calculated one, made by putting other elements into a structure from the Materials Project or the Crystallography Open Database and relaxing it with the learned potential PET-OMat"}, "values": {"mean_charges_e": {"Ag": 0.13, "Mg": 1.59, "Sn": 0.83, "Te": -0.67}, "mean_basin_volumes_Å3": {"Ag": 25.3, "Mg": 8.0, "Sn": 26.4, "Te": 44.9}}, "ground_state": {"method": "r²SCAN+rVV10", "program": "our DFT code", "energy_above_hull_meV_per_atom": 42, "magnetic_order": "none"}, "notes_on_the_results": {"notes": ["The remaining notes are on the crystal's structure and ground state.", "Another structure of this formula, one from Alexandria in space group I-4, lies 8 meV per atom below the crystal."]}, "run_times": {"this_property": ["Our DFT code, r²SCAN+rVV10 single point with Bader charges (8 atoms, 147 k-points): 33 s on 4 vCPUs (AMD EPYC)."]}}